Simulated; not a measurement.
{"formula": "C4H6B12Cs2I12N2", "space_group": "C2/m", "property": "electric field gradients and quadrupole couplings", "method": {"name": "r²SCAN+rVV10", "program": "dft", "known_error": "In our tests on 74 crystals, 83 quadrupole couplings of various elements lay typically 10% from the measured ones, and within 25% four times in five, though small ones can be far off."}, "notes": ["The gradients are for atoms at rest. Vzz is the tensor's principal value of largest size. A coupling is the size of eQVzz/h, for the isotope's tabulated quadrupole moment Q (Stone, IAEA, INDC(NDS)-0833, 2021). A site's number counts its element's sites in the structure's order.", "Spin–orbit coupling is left out, which can move the gradients at and beside I. In our tests it moved some heavy elements' by next to nothing, and Bi's in Bi₂Se₃ by over half.", "Our tests had no ²H, and no ¹⁴N in a molecule. Where water or a CH₃, NH₃ or NH₄ group turns, a measured coupling is an average, and can be far smaller.", "The remaining notes are on the crystal's structure and ground state.", "The gap in r²SCAN+rVV10 is typically 20 to 30% too narrow, by our tests.", "With spin–orbit coupling a gap in r²SCAN+rVV10 is usually too narrow, so it needn't be nearer the real one than the gap without."], "caution": "The crystal's structure or ground state is in some doubt; see the notes after the results.", "values": {"sites": {"Cs": {"Vzz_1e21_V_per_m2": 6.56, "asymmetry": 0.4, "isotope": "133Cs", "quadrupole_coupling_size_MHz": 0.544, "highest_NQR_line_MHz": 0.115}, "B1": {"Vzz_1e21_V_per_m2": 0.61, "asymmetry": 0.09, "isotope": "11B", "quadrupole_coupling_size_MHz": 0.596, "highest_NQR_line_MHz": 0.298}, "B2": {"Vzz_1e21_V_per_m2": 0.66, "asymmetry": 0.02, "isotope": "11B", "quadrupole_coupling_size_MHz": 0.644, "highest_NQR_line_MHz": 0.322}, "B3": {"Vzz_1e21_V_per_m2": 0.48, "asymmetry": 0.06, "isotope": "11B", "quadrupole_coupling_size_MHz": 0.467, "highest_NQR_line_MHz": 0.234}, "B4": {"Vzz_1e21_V_per_m2": 0.67, "asymmetry": 0.08, "isotope": "11B", "quadrupole_coupling_size_MHz": 0.657, "highest_NQR_line_MHz": 0.329}, "C1": {"Vzz_1e21_V_per_m2": -4.22, "asymmetry": 0.06}, "C2": {"Vzz_1e21_V_per_m2": 2.07, "asymmetry": 0.06}, "N": {"Vzz_1e21_V_per_m2": -7.29, "asymmetry": 0.0, "isotope": "14N", "quadrupole_coupling_size_MHz": 3.6, "highest_NQR_line_MHz": 2.7}, "H1": {"Vzz_1e21_V_per_m2": 2.79, "asymmetry": 0.05, "isotope": "2H", "quadrupole_coupling_size_MHz": 0.193, "highest_NQR_line_MHz": 0.147}, "H2": {"Vzz_1e21_V_per_m2": 2.76, "asymmetry": 0.04, "isotope": "2H", "quadrupole_coupling_size_MHz": 0.19, "highest_NQR_line_MHz": 0.145}, "I1": {"Vzz_1e21_V_per_m2": 79.4, "asymmetry": 0.02, "Vzz_axis": "towards a neighbouring B", "isotope": "127I", "quadrupole_coupling_size_MHz": 1322, "highest_NQR_line_MHz": 396}, "I2": {"Vzz_1e21_V_per_m2": 78.8, "asymmetry": 0.08, "Vzz_axis": "towards a neighbouring B", "isotope": "127I", "quadrupole_coupling_size_MHz": 1311, "highest_NQR_line_MHz": 393}, "I3": {"Vzz_1e21_V_per_m2": 81.2, "asymmetry": 0.08, "Vzz_axis": "towards a neighbouring B", "isotope": "127I", "quadrupole_coupling_size_MHz": 1351, "highest_NQR_line_MHz": 405}, "I4": {"Vzz_1e21_V_per_m2": 77.3, "asymmetry": 0.05, "Vzz_axis": "towards a neighbouring B", "isotope": "127I", "quadrupole_coupling_size_MHz": 1287, "highest_NQR_line_MHz": 386}}}, "structure": {"cell": {"a": 15.898, "b": 12.398, "c": 10.593, "beta": 122.28}, "sites": [["Cs", "4g", 0, 0.2053, 0], ["B", "4i", 0.375, 0, 0.4259], ["B", "4i", 0.4618, 0, 0.6223], ["B", "8j", 0.0502, 0.3829, 0.4847], ["B", "8j", 0.07, 0.4283, 0.6583], ["C", "4i", 0.0915, 0, 0.8115], ["C", "4i", 0.1473, 0, 0.7401], ["N", "4i", 0.0468, 0, 0.8687], ["H", "4i", 0.0966, 0, 0.619], ["H", "8j", 0.1938, 0.072, 0.7727], ["I", "4i", 0.2149, 0, 0.329], ["I", "4i", 0.4127, 0, 0.7787], ["I", "8j", 0.1119, 0.234, 0.4612], ["I", "8j", 0.1617, 0.3387, 0.8637]], "relaxed_in": "r²SCAN+rVV10", "starting_structure": "a calculated one from the Open Quantum Materials Database"}, "ground_state": {"method": "r²SCAN+rVV10", "program": "dft", "energy_above_hull_meV_per_atom": 164, "magnetic_order": "none"}, "notes_on_the_results": {"notes": ["By Löwdin's projections, I1's p orbital along the axis of Vzz holds 1.26 electrons, and the two across it 1.90 each on average; I2's p orbital along the axis of Vzz holds 1.27 electrons, and the two across it 1.90 each on average; I3's p orbital along the axis of Vzz holds 1.26 electrons, and the two across it 1.91 each on average. These counts move charge from anions to cations, so they compare only between sites with like neighbours, and to about 0.03 electron. In our tests such counts followed large changes of a gradient, but not always those of about 10%.", "The remaining notes are on the crystal's structure and ground state.", "The ground state's band edges weren't searched for again with spin–orbit coupling, so its gap with that may be too wide."]}, "run_times": {"this_property": ["r²SCAN+rVV10 single point with electric field gradients (38 atoms, 48 k-points): 30 s on 16 vCPUs (AMD EPYC).", "r²SCAN+rVV10 single point (38 atoms, 48 k-points): 40 s on 16 vCPUs (AMD EPYC).", "Together these used 19 vCPU-minutes."]}}